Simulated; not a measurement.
{"formula": "WMoSe2S2", "space_group": "P-6m2", "property": "point defect", "of": {"defect": "W vacancy"}, "method": {"name": "DD-RSH-CAM supercell at one k-point, with the atoms held where r²SCAN+rVV10 left them after a search in PBEsol, and corrected for its size", "program": "VASP 6.6.1, with our DFT code for the band gap and the permittivities, and pydefect 0.10.1 for the correction"}, "notes": ["Charges from +2 to −4 were calculated, in a supercell of 54 atoms whose images lie 9.7 Å apart. There, at one mean-value k-point, away from Γ, VASP relaxed 33 defect structures with PBEsol, and then, with r²SCAN+rVV10, the best at each charge that the defect held. A relaxation stops, often at its first step in the second functional, once it is predicted to gain under 4 meV more in the first or 8 meV in the second, and that gain is counted. One that runs out of steps may have up to 50 meV left. The size correction (after Kumagai and Oba) uses a static permittivity of 6.1 to 14.9 by axis.", "At a charge of −2 or above, the vacancy's holes can bond the anions around it in many ways. So further starting structures brought those anions together, or moved one towards the empty site. The most promising new structures, if any, were also relaxed in r²SCAN+rVV10, and count where it finds them clearly lower. A still lower one isn't ruled out.", "Each charge's spin was chosen at a k-point that splits degenerate levels, and in PBEsol unless another came close there, so a higher one may be the true one."], "caution": "Some of these results are doubtful; see the notes after them.", "values": {"host_band_gap_eV": 1.31, "stable_charges": [0, -1, -2], "transition_levels": [{"charges": "0/-1", "above_valence_band_eV": null, "below_conduction_band_eV": null}, {"charges": "-1/-2", "above_valence_band_eV": null, "below_conduction_band_eV": null}]}, "structure": {"cell": {"a": 3.232, "c": 12.814}, "sites": [["W", "1a", 0, 0, 0], ["Mo", "1d", "1/3", "2/3", 0.5], ["Se", "2g", 0, 0, 0.3687], ["S", "2h", "1/3", "2/3", 0.1204]], "relaxed_in": "r²SCAN+rVV10", "starting_structure": "a calculated one from the Alexandria database"}, "ground_state": {"method": "r²SCAN+rVV10", "program": "our DFT code", "energy_above_hull_meV_per_atom": 13, "magnetic_order": "none"}, "notes_on_the_results": {"notes": ["VASP then ran DD-RSH-CAM on four of the defect's structures and on the perfect cell, with the atoms held. Those are the states that were stable in r²SCAN or might become so, and the hybrid hasn't tested any other charge. The valence-band top is the perfect cell's highest level, moved by r²SCAN's step from its k-point to the true top, and the gap of 1.3 eV is DD-RSH-CAM's by our DFT code. These values leave out spin–orbit coupling, which narrows the ground state's gap by 0.04 eV. DD-RSH-CAM's share of exact exchange falls from 100% at short range to 8% at long range, which is the inverse of the crystal's electronic permittivity, and is half way between at 0.4 Å. Where a band edge is made of d levels whose shell isn't full, DD-RSH-CAM's gap can be far too wide: by 1 to 3 eV in the monoxides from MnO to NiO (Liu et al., 2020, J. Phys.: Condens. Matter 32, 015502). In our tests it is 0.7 eV too wide in TiO₂, whose shell is empty, and in LiCoO₂, whose cobalt has no moment, it is 6.5 eV where HSE06 gives 4.2.", "A carrier is widely spread in the hybrid. In so small a cell its exchange with itself and the size correction then make its level too deep, so that isn't settled. In our tests such acceptors came out 0.15 to 0.35 eV deeper than measured.", "As the Fermi level rises through the gap, the defect's charge goes from 0 to −1, then −2. (0/−1) isn't settled, and came out 0.23 eV above the valence-band top and 1.08 eV below the conduction-band bottom. (−1/−2) isn't settled, and came out 0.89 eV above the valence-band top and 0.41 eV below the conduction-band bottom. No positive state was found to be stable in the gap.", "Counting from the valence-band top, the study from r²SCAN+rVV10's energies, in HSE06's gap of 1.3 eV, has (0/−1) not settled; (−1/−2) at 0.60 eV. That puts (−1/−2) 0.66 eV below HSE06's conduction-band bottom.", "At a charge of −2, with two unpaired electrons and 87% of the atoms' spin on six W, its 6 nearest S (at first 2.42 Å away) move about 0.05 Å outwards. At a charge of −1, with one unpaired electron and 76% of the atoms' spin on four W, its 6 nearest S (at first 2.42 Å away) move about 0.05 Å outwards. At a charge of 0, its 6 nearest S (at first 2.42 Å away) move about 0.05 Å outwards.", "At a charge of 0 a carrier has a wide orbital, which in so small a cell gains up to 0.16 eV too much by exchange with itself, so it may be bound that much less.", "In r²SCAN another spin lay about as low at a charge of −2. The hybrid wasn't run with that spin, so such a charge may be more stable than it seems here.", "The remaining notes are on the crystal's structure and ground state.", "At its size, the gap in r²SCAN+rVV10 is typically 20 to 40% too narrow, by our tests, and can be under half the real one."], "on_the_method": {"known_error": "This sort of defect wasn't checked systematically, but donors' levels deeper than 0.1 eV were 0.4 eV from measured ones on average, and anion vacancies' 0.2 eV."}}, "run_times": {"this_property": ["Our DFT code, r²SCAN DFPT permittivity and Born charges with their ground state (6 atoms, 300 k-points, further k-points of its own for the field's response): 25 s on 16 vCPUs (Intel Xeon).", "Our DFT code, RPA@r²SCAN dielectric matrix at one q-point with its ground state (6 atoms, 9 k-points, 1,041 empty bands, 150 eV screening cutoff): 23 s on 16 vCPUs (Intel Xeon).", "Our DFT code, DD-RSH-CAM single point, 2 runs (6 atoms, 243 k-points): 37 to 69 s each on 16 vCPUs (Intel Xeon).", "Our DFT code, DD-RSH-CAM's screened stand-in single point with band energies (6 atoms, 243 k-points, bands at 2 k-points): 50 s on 16 vCPUs (AMD EPYC).", "Our DFT code, r²SCAN single point, 2 runs (6 atoms): 3 s (98 k-points) and 6 s (432 k-points) on 4 vCPUs (AMD EPYC).", "Our DFT code, r²SCAN single point with band energies, 3 runs (6 atoms): from 6 s (300 k-points, bands at 12 k-points) to 20 s (300 k-points, bands at 124 k-points) on 4 vCPUs, summing to 35 s.", "Our DFT code, HSE06 single point with band energies (6 atoms, 243 k-points, bands at 2 k-points): 54 s on 16 vCPUs (Intel Xeon).", "Our DFT code, HSE06 single point (6 atoms, 243 k-points): 59 s on 16 vCPUs (AMD EPYC).", "Our DFT code, r²SCAN DFPT Γ-point phonons, permittivity and Born charges with their ground state (6 atoms, 300 k-points, further k-points of its own for the field's response): 19 s on 16 vCPUs (AMD EPYC).", "pydefect, finite-size charge corrections, 34 runs: 2 to 4 s each on 4 vCPUs, summing to 90 s.", "Its runs, timed or not, include those on the perfect crystal, and the semilocal search for the defect's structures."]}}